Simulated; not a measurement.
{"formula": "ZnCr2Se2S2", "space_group": "F-43m", "property": "magnetocrystalline anisotropy and orbital moments", "method": {"name": "r²SCAN with spin–orbit coupling, in the projected form, by second variation, without the spins' canting", "program": "dft", "known_error": "On insulators with first-row d³ or high-spin d⁵ ions in our tests, it missed the measured anisotropy by up to 0.35 meV per magnetic atom. On eight of those in the DFT code, second variation missed by up to 0.13 meV, which was half of that crystal's measured value, and gave the wrong sign for one with a tiny anisotropy. r²SCAN has no unique form for spins that can tilt. On 60 random magnets with small cells, in the DFT code but with older PAW data and coarser k-meshes, the spin–orbit part in its multicollinear form, which we trust less, differed from the projected form's by a median of 21%, and had the other sign for 6."}, "notes": ["The anisotropy is for 0 K, and includes the dipolar energy. We haven't tested the orbital moments against measurements.", "The remaining notes are on the crystal's structure and ground state.", "r²SCAN can choose the wrong magnetic order, or give one to a crystal that really has none."], "caution": "Some of these results are doubtful; see the notes after them.", "values": {"anisotropy_constant_MJ_per_m3": -0.0046, "anisotropy_energy_meV_per_magnetic_atom": -0.0019, "easy_plane_at_right_angles_to": "c", "direction_is_clear_of_the_known_error": false, "orbital_moments_μB": {"spins along c": {"Cr": -0.009, "Se": 0.004}, "spins along a": {"Cr": -0.009, "Se": 0.004}}}, "structure": {"cell": {"a": 10.255}, "sites": [["Zn", "4a", 0, 0, 0], ["Zn", "4c", 0.25, 0.25, 0.25], ["Cr", "16e", 0.6199, 0.6199, 0.6199], ["Se", "16e", 0.8652, 0.8652, 0.8652], ["S", "16e", 0.3839, 0.3839, 0.3839]], "relaxed_in": "r²SCAN", "starting_structure": "a calculated one from the Materials Project"}, "ground_state": {"method": "r²SCAN", "program": "dft", "energy_above_hull_meV_per_atom": 11, "magnetic_order": "antiferromagnetic"}, "notes_on_the_results": {"notes": ["In the calculated order, spins are opposed in 2/3 of the Cr–Cr pairs at 3.48 Å and in none at 3.77 Å. The real crystal's pattern can be another.", "Spin–orbit coupling is added to the collinear state by second variation. In r²SCAN the spin moments within atomic spheres are Cr ±2.76, Se ±0.09 μB. Without spin–orbit coupling, and on a rough k-mesh, the gap is about 1.4 eV.", "The spins come out lying in the plane at right angles to c. Along c they cost 0.0019 meV per magnetic atom more, so K = −0.0046 MJ/m³, to within about 0.0001 from the k-points and their smearing. K is less than semilocal functionals usually miss by in an insulator, so which direction is easier isn't settled. The order has less symmetry than the crystal, and this is for the domain whose spins are reversed by the shortest step along [011] and kept by that along [110].", "In meV per magnetic atom, the energy along a less that along c is made of +0.0256 from spin–orbit coupling in second variation and −0.0276 from the dipolar fields between the atoms (without a sample's shape). Half the change in each element's spin–orbit energy is Zn +0.0001, Cr +0.0106, Se +0.0164, S −0.0017. That splits what two elements cause together equally between them, and would add up to the first part if second order were exact.", "Orbital moments are means over a site's atoms, projected on orthogonalised (Löwdin) atomic orbitals, in second variation, and positive where parallel to the atom's spin.", "The dipolar part is summed over the spin density of the run without spin–orbit coupling. It leaves out each atom's field on itself, taking an atom to be all the points that lie nearest to it. With touching spheres as the atoms, it would be −0.0277 meV per magnetic atom, in place of −0.0276.", "In its projected form, r²SCAN sees the spin density only along the direction that is being tested, so a tilt of the spins away from that direction has no exchange field. Symmetry lets the spins cant when they lie along some of these directions. The projected form leaves out the energy of that canting, which can exceed the whole anisotropy, and reverse its sign. Second variation in the multicollinear form, which includes canting but can also give an ion a false anisotropy, above all one of spin ½, would make the whole energy along a less that along c −0.0023 meV per magnetic atom, in place of −0.0019.", "The finest k-mesh has 256 points, with a smearing of 0.05 eV. The directions are compared by their free energies at that smearing. The PAW data and the cutoff, of 528 eV, are the defaults of the DFT code.", "The remaining notes are on the crystal's structure and ground state.", "In its magnetic order, a distortion strains the crystal by up to 0.3% and shifts atoms by up to 0.01 Å, which is averaged out in the structure that is given.", "Without a U, the gap in r²SCAN of a compound with moments on an open d shell can be several times too narrow."]}, "run_times": {"this_property": ["r²SCAN single point (28 atoms, 32 k-points, spin-polarised): 24 s on 8 vCPUs (Intel Xeon).", "NumPy and SciPy, dipolar sum over the spin density: 15 s on 8 vCPUs (Intel Xeon).", "r²SCAN single point with force-theorem magnetic anisotropy, continued from the converged state, 3 runs (28 atoms, 32 k-points, spin-polarised): from 84 s to 5.6 min (256-point k-mesh for the non-self-consistent bands) on 8 vCPUs (Intel Xeon), summing to 11 min.", "Together these used 95 vCPU-minutes."]}}